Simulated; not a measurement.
{"formula": "RbK2LaCl6", "space_group": "R3", "property": "Bader charges", "method": {"name": "r²SCAN+rVV10, with Bader's analysis of the density", "program": "our DFT code", "known_error": "In our tests on over 100 crystals, our DFT code's and VASP's mean charges of an element differed by 0.01 e in the median, and by about 0.3 e at most, in perchlorates, where our DFT code's match a calculation with all the electrons."}, "notes": ["A Bader charge is not an oxidation state: in a salt it's usually smaller, and in an alloy it also counts how the atoms share the space.", "Our own script averages the atoms' charges, and gives any maximum of the density on a bond between two like atoms of a non-metal or metalloid to those atoms.", "The remaining notes are on the crystal's structure and ground state.", "The gap of a halide in r²SCAN+rVV10 is typically 25 to 35% too narrow, by our tests."], "values": {"mean_charges_e": {"Rb": 0.87, "K": 0.87, "La": 2.12, "Cl": -0.79}, "mean_basin_volumes_Å3": {"Rb": 28.2, "K": 21.6, "La": 21.1, "Cl": 38.3}}, "structure": {"cell": {"a": 7.797, "c": 19.879}, "sites": [["Rb", "3a", 0, 0, 0], ["K", "3a", 0, 0, 0.2101], ["K", "3a", 0, 0, 0.7217], ["La", "3a", 0, 0, 0.5121], ["Cl", "9b", 0.0417, 0.3366, 0.1099], ["Cl", "9b", 0.0644, 0.6766, 0.2698]], "relaxed_in": "r²SCAN+rVV10", "starting_structure": "a calculated one from the Alexandria database"}, "ground_state": {"method": "r²SCAN+rVV10", "program": "our DFT code", "energy_above_hull_meV_per_atom": 71, "magnetic_order": "none"}, "notes_on_the_results": {"notes": ["The basins leave out 8% of the cell, where the density is under 0.001 electrons per bohr³."]}, "run_times": {"this_property": ["Our DFT code, r²SCAN+rVV10 single point with Bader charges (10 atoms, 5×5×5 k-mesh): 43 s on 4 vCPUs (Intel Xeon)."]}}